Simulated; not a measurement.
{"property": "capture of carriers at a defect's level", "host": "wurtzite AlN", "formula": "AlN", "space_group": "P6_3mc", "defect": "As on a site of Al", "symbol": "As_Al", "level": "(+2/+1)", "series": ["Capture at the levels of As_Al in wurtzite AlN", "Capture at the (+2/+1) level of As_Al in wurtzite AlN, alone and with a neighbouring defect", "Capture at the (+2/+1) level of defects on a site of Al in wurtzite AlN", "Capture at the (+2/+1) level of As on a cation's site, in several hosts"], "method": "Every value is calculated by DFT, and not measured, in our plane-wave PAW DFT code. Each is under its method's name: the screened hybrid HSE06; DD-r²SCAN, which is r²SCAN with a share of 1/ε∞ = 0.236 of unscreened exact exchange; the middle-range hybrid HISS; or plain r²SCAN, whose gap is too narrow. The cell has 160 sites, on r²SCAN's lattice, with one mean-value k-point and smooth cutoffs centred on 480 eV (HSE06 and HISS) and 510 eV (DD-r²SCAN and r²SCAN). Each charge's start came from a search of many sites, shapes and spins in r²SCAN and HSE06. HSE06 relaxed those starts. To find two states that a downhill path joins, one charge's structure is then given the other charge and relaxed. Each method relaxed both states at those spins, and followed each along the line through the minima, with closed shells kept unpolarised. Lower electronic states were searched for at both minima's structures, and not at the other points. The points take a looser SCF tolerance than the default, which moved a test's energy by under 0.2 meV. Where the carrier leaves its orbital on the defect, the difference of the two curves is extended as a straight line. Levels have Kumagai and Oba's correction (Phys. Rev. B 89, 195205), and count from that method's own band edges. The ions beyond the cell are added, as a second vibration that a point charge displaces, to the relaxation energies, Huang–Rhys factors, light, barriers and cross-sections. Cross-sections follow Alkauskas, Yan and Van de Walle (Phys. Rev. B 90, 075202), on each method's anharmonic curves. All take HSE06's electron–phonon coupling with the bands within 26 meV of the edge, uncorrected for the cell's charge, and a point charge's Sommerfeld factor at HSE06's harmonic mean mass. That analysis is by our own code. There is no spin–orbit coupling, dispersion term, vibrational entropy or narrowing of the gap by vibrations.", "lab_check": {"result": "This kind missed most of the marks that were set before it was compared with measurements. Only its levels passed. The figures are HSE06's, mostly for Si, Ge and GaN, and no gate oxide or silicon nitride was checked.", "levels": "Passed in HSE06 and DD-r²SCAN, and missed in the other two. 55 of 57 were found, and missed by 0.13 eV on average (10% of the gap), and by up to 0.67. DD-r²SCAN's missed by 0.13, HISS's by 0.18 and r²SCAN's by 0.28. Differences within a host missed by 0.14 eV, which is 90% of their mean size, though those over 0.2 eV had the right sign in 93% of pairs. The only three in oxides (Ga₂O₃ and ZnO) were all about 0.4 eV too shallow (34 to 71% of their depth). HSE06's gaps of GaN and AlN are 8% too narrow, and the other hybrids' 5 to 16% too wide. Oxides' gaps may be further off.", "relaxation_energies": "Missed. 20 were too large by 0.17 eV on average (53% of the measured mean), as an offset and not a factor, and the other hybrids' were larger still. In GaN about 0.07 eV of that comes from how the measured ones are defined. Changes within a host were good to 28%, and those over 0.1 eV had the right sign in 96% of pairs. Ten phonon energies were 37% too low, largely as they leave out the ions beyond the cell.", "light": "Missed. All 16 energies were too low, by 0.45 eV on average (17%; DD-r²SCAN's missed by 12% and HISS's by 11%) and by up to 1.3 in ZnO, though changes over 0.2 eV within a host all had the right sign. Ten widths in GaN were within 11% on average, but their order was unreliable.", "cross_sections": "Missed badly. 30 of 44 got a value. The 16 that release under three times their relaxation energy were off by a median factor of 10, and by up to 10⁵. The other 14 were off by a median factor of about 6,000, and by up to 10¹⁰ or more, nearly all too low, as were all 7 at attractive centres.", "barriers": "Missed. The cross-sections' own had a value for only 11, which missed by 0.02 eV on average, or as much as their size. Of the 16 classical barriers on the curves, 8 were under 0.1 eV, and the rest were 0.12 to 2.3 eV. So a high barrier or a small cross-section here doesn't show that the real capture is slow."}, "known_error": "A random sample, of 69 levels of 25 defects, was repeated in HSE06 in a cell about twice as large, at one k-point. In gaps over 2 eV the levels moved by 0.3% of the gap on average, the relaxation energies by 1.5% of their mean and the barriers by 5% of theirs. In narrower gaps those were 1.3%, 7% and 27%, the last mostly in a few cases. Cross-sections typically moved under twofold, but at worst by over 10⁵ (in Ge). By the later, fuller set of those repeats, about one in nine distances between the minima, and one in seven Huang–Rhys factors, moved by 10% or more. Searching 26 crossings in all coordinates changed their barriers by about 20% of their mean, and lowered 5 by over 0.1 eV. In a small cell, VASP's HSE06 repeated 172 sums of the two relaxation energies to 0.3% of their mean in the wider gaps, and to 0.5% in the narrower. In one more it ended in another electronic state, and was 55% higher. A barrier that rests on an extended curve is rough. Searching 47 defects again, with three times the random moves, found a state that was over 0.1 eV lower at 5 of their 154 stable charges (3%), all in oxides.", "definitions": "Q is the mass-weighted distance along the straight line from the higher charge's minimum (x = 0) to the lower's (x = 1). A charge's relaxation energy is its energy at the other's structure above its own minimum. Its phonon energy is from the cell's curvature along Q about that minimum, and its Huang–Rhys factor counts the phonons in its relaxation. A barrier on the curves is the least classical energy at which the two states meet, with the carrier at its band's edge. Tunnelling or a crossing off the line can make a real activation energy far lower, and a repulsive centre's field adds to it. Marcus's is (released − λ)²/4λ, for the mean relaxation energy λ, where the two are within twofold. A capture is inverted if it releases more than the final charge's relaxation energy. Light's energies are vertical ones, between the level and that band's edge. They're given where they lie in the gap and both charges keep the carrier on the defect, and don't show that it glows. A width is at half height, for a Gaussian. It takes one vibration along the line for all those in the cell, and so is narrower than they would give wherever soft and stiff ones both take part. A cross-section is for direct capture by many phonons alone, into one final structure, and is the coefficient over √(3kT/m), with the density-of-states mass. It leaves out capture through excited or hydrogen-like states, other vibrations, Auger capture and light, so a real one can be far larger. The carrier is taken to be in its band, though many oxides trap holes by themselves. A host's atom between the sites, with an empty site beside it, has sometimes just swung aside by about 1 Å, with its bonds whole. A small v is a vacancy.", "notes_with_values_in_HSE06_unless_they_name_another_method": ["Some of these results are doubtful; see the notes after them."], "band_gap_eV": {"HSE06": 5.59, "DD-r²SCAN": 6.65, "HISS": 6.62, "r²SCAN": 4.91}, "level_above_valence_band_eV": {"HSE06": 3.61, "DD-r²SCAN": 4.11, "HISS": 4.27, "r²SCAN": 2.84}, "distance_between_the_minima_u½Å": {"HSE06": 1.55, "DD-r²SCAN": 1.8, "HISS": 1.87, "r²SCAN": 1.44}, "longest_move_of_an_atom_Å": {"HSE06": 0.29, "DD-r²SCAN": 0.37, "HISS": 0.39, "r²SCAN": 0.22}, "part_of_each_relaxation_energy_from_ions_beyond_the_cell_eV": 0.2, "states": [{"charge": 2, "net_spin_μB": 0, "structure_in_HSE06": "One As lies on a 4-fold site of Al, with 4 N at 1.81 to 1.82 Å.", "relaxation_energy_eV": {"HSE06": 1.53, "DD-r²SCAN": 1.84, "HISS": 2.0, "r²SCAN": 1.38}, "phonon_energy_meV": {"HSE06": 79, "DD-r²SCAN": 80, "HISS": 82, "r²SCAN": 78}, "Huang_Rhys_factor": {"HSE06": 19.0, "DD-r²SCAN": 22.0, "HISS": 24.0, "r²SCAN": 17.0}}, {"charge": 1, "net_spin_μB": 1, "structure_in_HSE06": "One As lies on a 4-fold site of Al, with 4 N at 1.92 to 2.09 Å.", "relaxation_energy_eV": {"HSE06": 1.26, "DD-r²SCAN": 1.44, "HISS": 1.47, "r²SCAN": 1.27}, "phonon_energy_meV": {"HSE06": 60, "DD-r²SCAN": 56, "HISS": 55, "r²SCAN": 65}, "Huang_Rhys_factor": {"HSE06": 19.0, "DD-r²SCAN": 24.0, "HISS": 25.0, "r²SCAN": 18.0}}], "electron_capture": {"reaction": "As_Al(+2) + e⁻ → As_Al(+1)", "centre": "attractive", "energy_released_eV": {"HSE06": 1.99, "DD-r²SCAN": 2.53, "HISS": 2.35, "r²SCAN": 2.06}, "barrier_rests_on_an_extended_curve_in": "HSE06, DD-r²SCAN, HISS and r²SCAN", "barrier_on_the_curves_eV": {"DD-r²SCAN": "0.3 to 0.5, by where the extension begins", "HISS": "0.2 to 0.3, by where the extension begins"}, "Marcus's_barrier_eV": {"HSE06": 0.06, "DD-r²SCAN": 0.12, "HISS": 0.05, "r²SCAN": 0.1}, "emitted_light_eV": {"HSE06": 0.73, "DD-r²SCAN": 1.1, "HISS": 0.88, "r²SCAN": 0.79}, "its_width_at_0_K_eV": {"DD-r²SCAN": 0.6, "HISS": 0.58}, "absorbed_light_that_frees_the_carrier_eV": {"HSE06": 3.52, "DD-r²SCAN": 4.38, "HISS": 4.35, "r²SCAN": 3.44}, "doubts_on_the_cross_section": "A value over 1.4e-13 cm² passes what s-wave scattering allows at 300 K, so it only shows that the capture is very fast.", "direct_multiphonon_cross_section_at_300_K_cm²": {"HSE06": 2.5e-13, "r²SCAN": 2e-13}, "in_HSE06": {"coupling_eV_per_u½Å": 0.28, "coupling_taken_at": "As_Al(+1)", "Sommerfeld_factor_at_300_K": 22.0, "coefficient_at_300_K_cm³_per_s": 5.3e-06, "cross_section_cm²": {"150 K": 4.5e-13, "450 K": 2.1e-13}, "its_activation_energy_near_300_K_eV": -0.02}}, "hole_capture": {"reaction": "As_Al(+1) + h⁺ → As_Al(+2)", "centre": "repulsive", "energy_released_eV": {"HSE06": 3.61, "DD-r²SCAN": 4.11, "HISS": 4.27, "r²SCAN": 2.84}, "Marcus's_barrier_eV": {"HSE06": 0.88, "DD-r²SCAN": 0.93, "HISS": 0.92, "r²SCAN": 0.44}, "emitted_light_eV": {"HSE06": 2.07, "DD-r²SCAN": 2.27, "HISS": 2.27, "r²SCAN": 1.46}, "its_width_at_0_K_eV": {"HSE06": 0.74, "DD-r²SCAN": 0.77, "HISS": 0.8, "r²SCAN": 0.71}, "absorbed_light_that_frees_the_carrier_eV": {"HSE06": 4.86, "DD-r²SCAN": 5.55, "HISS": 5.74, "r²SCAN": 4.11}, "direct_multiphonon_cross_section_at_300_K_cm²": {"HSE06": "under 1e-24", "DD-r²SCAN": "under 1e-24", "HISS": "under 1e-24", "r²SCAN": 8e-24}, "in_HSE06": {"coupling_eV_per_u½Å": 0.0025, "coupling_taken_at": "As_Al(+2)", "Sommerfeld_factor_at_300_K": 0.0011}}, "agreement_between_methods": {"the_level_lies": {"in the gap's upper half": "HSE06, DD-r²SCAN, HISS and r²SCAN"}, "the_lower_barrier_on_the_curves_is": {"the electron's": "HSE06 and r²SCAN"}, "the_electron's_capture_is": {"inverted": "HSE06, DD-r²SCAN, HISS and r²SCAN"}, "the_hole's_capture_is": {"inverted": "HSE06, DD-r²SCAN, HISS and r²SCAN"}, "range_of_λ_among_the_hybrids_as_percent_of_its_mean": 22}, "atoms_in_HSE06": {"orbital_that_takes_the_carrier": "By Löwdin's projections at x = 0.5 and one k-point, which can make like atoms differ, it has 30% on As1 (mostly s), 18% on N1 (mostly p), 11% on N2 (mostly p), 11% on N3 (mostly p) and 7% on N4 (mostly p), and 3% on the half of the atoms that is furthest from the defect.", "bonds_and_near_distances_that_change_most_Å_from_+2_to_+1": ["N1–As1 1.811 → 2.087", "N2–As1 1.811 → 1.926", "N3–As1 1.812 → 1.925", "Al2–N1 1.976 → 1.875", "N1–Al1 1.976 → 1.876", "N4–As1 1.820 → 1.915"], "columns": "atom | place at x = 0, in Å from the defect's middle | move to x = 1, in Å | moments at x = 0 and 1, in μB | Bader charges likewise", "nearest_atoms": ["As1 | 0.00 0.00 0.00 | 0.00 0.00 -0.03 | 0.00 0.21 | 2.33 1.70", "N1 | 0.00 -1.72 -0.58 | 0.00 -0.28 -0.07 | 0.00 0.27 | -2.07 -2.09", "N2 | -1.49 0.86 -0.58 | -0.09 0.09 -0.01 | 0.00 0.12 | -2.07 -2.11", "N3 | 1.49 0.86 -0.58 | 0.09 0.09 -0.01 | 0.00 0.12 | -2.07 -2.11", "N4 | 0.00 0.00 1.82 | 0.00 0.03 0.07 | 0.00 0.07 | -2.08 -2.12", "Al1 | -1.60 -2.71 0.01 | 0.01 -0.04 -0.01 | 0.00 0.01 | 2.48 2.48", "Al2 | 1.60 -2.71 0.01 | -0.01 -0.04 -0.01 | 0.00 0.01 | 2.48 2.48"]}, "curves_in_HSE06": {"columns": "x | Q in u½Å | the cell's energy in eV above its own minimum, of As_Al(+2) | of As_Al(+1). Brackets mark a point that the curve leaves out, as one charge's electrons are changing their state there or before it, and a dash one that wasn't obtained.", "points": ["-1.02 | -1.58 | 2.641 | –", "-0.79 | -1.22 | 1.435 | –", "-0.55 | -0.84 | 0.631 | (2.394)", "-0.30 | -0.46 | 0.173 | (1.711)", "0.00 | 0.00 | 0.000 | 1.056", "0.25 | 0.39 | 0.103 | 0.606", "0.50 | 0.77 | 0.381 | 0.270", "0.75 | 1.16 | 0.801 | 0.067", "1.00 | 1.55 | 1.331 | 0.000", "1.36 | 2.11 | 2.245 | 0.131", "1.78 | 2.75 | 3.466 | 0.578", "2.24 | 3.47 | 4.931 | 1.371", "2.75 | 4.27 | 6.669 | 2.568"]}, "host_crystal": {"primitive_cell_Å": ["3.1071 0.0000 0.0000", "-1.5536 2.6908 0.0000", "0.0000 0.0000 4.9789"], "supercell_matrix": [[-4, 0, 0], [1, -2, 2], [2, 5, 0]], "nearest_image_Å": 12.4, "means_over_directions_in_r²SCAN": {"optical_permittivity": 4.24, "static_permittivity": 8.23, "mean_longitudinal_optical_phonon_meV": 113}, "masses_of_one_band_and_valley_in_HSE06": {"electron": {"density_of_states": 0.3, "harmonic_mean": 0.3}, "hole": {"density_of_states": 1.6, "harmonic_mean": 0.64}}}, "notes_on_the_results": {"notes_with_values_in_HSE06_unless_they_name_another_method": ["As_Al(+1) is never the lowest charge (a negative U), by at least 0.33 eV: +2 and 0 are equal at 3.27 eV from the valence band's edge."]}, "run_times": ["HSE06 relaxation and search for lower electronic states in our DFT code, 3 runs (160 atoms): 18 to 22 s each on one H100.", "HSE06 in our DFT code: both charges' relaxations, the points of both curves, and the searches for lower electronic states (160 atoms): 215 s on one H100.", "HSE06 relaxation of the perfect supercell, and band edges in the primitive cell, in our DFT code (160 atoms): 16 s on one H200.", "HSE06 electron–phonon couplings with the band edges in our DFT code (160 atoms): 103 s on one H100.", "DD-r²SCAN in our DFT code: both charges' relaxations, the points of both curves, and the searches for lower electronic states (160 atoms): 140 s on one H100.", "DD-r²SCAN relaxation of the perfect supercell, and band edges in the primitive cell, in our DFT code (160 atoms): 17 s on one H200.", "HISS in our DFT code: both charges' relaxations, the points of both curves, and the searches for lower electronic states (160 atoms): 161 s on one H100.", "HISS relaxation of the perfect supercell, and band edges in the primitive cell, in our DFT code (160 atoms): 34 s on one H200.", "r²SCAN in our DFT code: both charges' relaxations, the points of both curves, and the searches for lower electronic states (160 atoms): 434 s on 32 vCPUs (AMD EPYC 9755).", "r²SCAN relaxation of the perfect supercell, and band edges in the primitive cell, in our DFT code (160 atoms): 12 s on one H200."]}